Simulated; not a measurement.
{"formula": "MgRuGa", "space_group": "Amm2", "property": "plasma frequency and Fermi velocity", "method": {"name": "r²SCAN", "program": "The DFT code and BoltzTraP2 26.3.1", "known_error": "In our tests on 28 metals, its plasma frequencies missed the measured ones by 13% in the median and were mostly too high, most of all in the magnets Fe and FeSn, at 1.7 and 2.6 times the measured."}, "notes": ["BoltzTraP2 interpolated the bands from 908 irreducible k-points. The sums over the Fermi surface are at 300 K, without spin–orbit coupling. The plasma frequency is Drude's, unscreened. All electrons are taken to have one mean free path λ, which isn't calculated. Correlations that make electrons heavier are left out."], "caution": "The crystal's structure or ground state is in some doubt; see the notes after the results.", "structure": {"cell": {"a": 3.153, "b": 4.338, "c": 13.173}, "sites": [["Mg", "2a", 0, 0, 0], ["Mg", "2b", 0.5, 0, 0.1907], ["Ru", "2a", 0, 0, 0.3622], ["Ru", "2a", 0, 0, 0.6623], ["Ga", "2b", 0.5, 0, 0.514], ["Ga", "2b", 0.5, 0, 0.8192]], "relaxed_in": "r²SCAN", "starting_structure": "a calculated one from the Alexandria database"}, "values": {"plasma_frequency_eV": 4.27, "rms_fermi_velocity_1e5_m_per_s": 5.12, "resistivity_times_mean_free_path_1e-16_ohm_m2": 14.8, "lowest_plasma_frequency_eV": 4.09, "highest_plasma_frequency_eV": 4.37, "resistivity_times_mean_free_path_along_best_axis_1e-16_ohm_m2": 13.5, "resistivity_times_mean_free_path_along_worst_axis_1e-16_ohm_m2": 16.0}, "ground_state": {"method": "r²SCAN", "program": "dft", "energy_above_hull_meV_per_atom": 52, "magnetic_order": "none"}, "notes_on_the_results": {"notes": ["The plasma frequency is 4.37 eV along c, 4.34 along b and 4.09 along a, with a root mean square of 4.27. On their own k-mesh, these sums have 0.40 states per eV and atom at the Fermi level.", "The resistivity times λ is 13.5 × 10⁻¹⁶ Ω m² along b, 15.3 along a and 16.0 along c, with a harmonic mean of 14.8.", "The remaining notes are on the crystal's structure and ground state.", "Another structure of this formula, one from OQMD in space group Cmcm, lies 22 meV per atom below the crystal."]}, "run_times": {"this_property": ["r²SCAN single point with band energies, 3 runs (6 atoms, 486 k-points): from 35 s (bands at 152 k-points) to 65 s (bands at 320 k-points) on 4 vCPUs (Intel Xeon), summing to 2.6 min.", "r²SCAN single point with band energies, 2 runs (6 atoms, 486 k-points): 14 s (bands at 375 k-points) and 14 s (bands at 908 k-points) on 16 vCPUs (Intel Xeon).", "BoltzTraP2, band interpolation and Boltzmann transport, 3 runs (6 atoms): from 4 s (3 bands, 152 irreducible k-points) to 7 s (4 bands, 908 irreducible k-points) on 4 vCPUs (Intel Xeon), summing to 16 s.", "Together these used 19 vCPU-minutes."]}}